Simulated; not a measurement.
{"title": "Selective deposition: RuO₄ [ruthenium tetroxide] on a layer of the inhibitor triazole [1,2,4-triazole] on amorphous Si₃N₄ with 4.3 NH₂ and 4.3 NH per nm²", "layer": {"each_molecule_binds_by": "triazole + NH₂* → C₂H₂N₃* + NH₃", "molecules_in_the_full_cell": 4, "molecules_per_nm2": 3.4, "note": "The layer is taken as given here, whether or not it would form and last at a process's temperature."}, "notation": "A star marks what is bound to the surface, and an inhibitor's group is written as its formula in square brackets.", "series": [{"series": "Selective deposition: RuO₄ [ruthenium tetroxide] on a layer of triazole [1,2,4-triazole] on each surface", "what_changes": "the surface"}, {"series": "Selective deposition: each precursor on a layer of triazole [1,2,4-triazole] on amorphous Si₃N₄ with 4.3 NH₂ and 4.3 NH per nm²", "what_changes": "the precursor"}, {"series": "Selective deposition: RuO₄ [ruthenium tetroxide] on a layer of each inhibitor on amorphous Si₃N₄ with 4.3 NH₂ and 4.3 NH per nm²", "what_changes": "the inhibitor"}], "method": {"slab": "The slab was cut from a glass that learned NEP potentials quenched from the melt, and that r²SCAN+rVV10 relaxed to zero stress. Its lower part is held, and the cut bonds there are capped with H. The learned PET-MAD-S 1.6 annealed both the glass and the slab's top, and r²SCAN+rVV10 then chose among several forms. Learned potentials proposed the layer's packing. For this record DFT relaxed all but the 39 held atoms of the slab's 121 (Si₃₁C₈H₂₈N₅₄), in a periodic cell of 10.73 by 10.87 Å at 87° (1.16 nm²) that is 25 Å high. Those atoms and that height are the full layer's.", "dft": "Plane-wave PAW DFT, with a cutoff of 540 eV (around which the plane waves fade out), the Γ point alone, Gaussian smearing of 0.01 eV and a dipole correction. Each gas is one molecule in a box, at the same cutoff. Structures were converged on r²SCAN+rVV10's own forces, to 0.05 eV/Å, or at worst 0.1, unless a doubt says otherwise, by our optimiser, in which a learned potential only chooses the next point. Each energy is then a single point with a search for lower electronic states, magnetic ones included. The values in HSE06-D3(BJ), optB88-vdW and rev-vdW-DF2 are such single points on r²SCAN+rVV10's structures, and not those methods' own minima or saddles.", "search": "The structures were proposed by the potential PET-MAD (PET-MAD-S 1.6, learned from r²SCAN without spin), with D3(BJ) added. For binding, the whole precursor was dropped on the layer from up to 32 starts, and the lowest were briefly annealed with the layer. A reaction's own start counts as bound too, unless the potential's way in to it has a hump that would hinder it. A lower start behind such a hump is noted, or listed as a reaction if it binds by over 1.8 eV. Each search's energies count from the lowest, in DFT, of a few forms of the layer alone, among them any lower one that it had itself made. These reactions were searched, unless a note says otherwise: the sort that is fastest on the clean face and up to two others, at the roomiest places that the layer leaves, and the likeliest of a few sorts of attack on the inhibitor. For each, the precursor was lowered into the layer from up to 32 starts, held with its bonds half made, and annealed. The lowest structures were climbed to saddles, or scanned along those bonds. Where the top was low, the precursor was also drawn back out by stages, to look for a higher point on its way in. DFT then converged the best path's top and its products, but didn't follow the path between them. A saddle has a negative curvature in DFT along the reacting bonds, and may have soft unstable motions besides. Where none was reached, the top is a structure that springs held, without the springs' energy, which can lie above or below the true saddle. Where the way in has a top too, the values are for the one whose free energy at 500 K is estimated to be higher, and each rate takes whichever is higher by its own method and temperature. A second learned potential also annealed some of the best structures, and its structure is used where DFT found that clearly lower. A lower pose or path, or another reaction altogether, may exist.", "states": "All of these are r²SCAN+rVV10's, unless a key names another method. An atom's number is its place in the cell, and a bonded neighbour is any atom within about 1.3 times the sum of the covalent radii, which at a saddle can be a mere contact. Energies count from the surface before the step, with any arriving gas far away. A slab's gap and edges are those of the whole thin slab at its k-points, surface states and underside included, so they aren't the material's own. The dipole is the whole cell's, and is positive where its positive end is on top. The room above a site is the mean distance to the inhibitors' nearest heavy atom from points 1.5, 3 and 4.5 Å above it, each counted up to 6 Å. Positions are those of the precursor and the atoms that hold it, with the vacuum along +z.", "rates": "Rates are by transition-state theory, from each named method's energies on r²SCAN+rVV10's structures, with a value for each temperature. The spread is the range of the methods' logarithms. rev-vdW-DF2 and optB88-vdW are close kin, so their agreement shows little. Gases are ideal, with their translation, rigid rotation, symmetry number and spin. Calculated vibrations are r²SCAN+rVV10's harmonic ones, of the whole molecule and of the surface's light atoms that it engages. A small imaginary one counts as real, and any under 50 cm⁻¹ is raised to that. Estimated vibrations come from a rule of ours, which turns a gas's rigid motions into soft vibrations and is fitted to calculated ones, so their prefactors are only typical ones. On 919 calculated states, most of them outside that fit, it misses the free energy's thermal part by 12% on average (about 13-fold in a rate at 280 °C), and by far more with bulky ligands, so it's shifted to match a like calculated state where there is one. Every site is taken to cover 0.2 nm², to match the calculated one, to ignore its neighbours and to trap each molecule that strikes it while it's empty. Desorption follows from that by detailed balance. “At once” marks a constant over kT/h, about 10¹³ s⁻¹, where this theory fails and no spread is given. A reaction's rate is how fast an unreacted site is converted for good, if that were its only reaction. A product can fall back until its by-product leaves, or until a further step uses it up, which is assumed to take a second. Only the time that a site spends unreacted is counted, so a rate can exceed that step's. The rate includes the wait for a molecule, so it can't exceed the collisions, and methods that all reach that limit may still differ on the barrier. Tunnelling, other conformers and a weakly bound molecule's free gliding are left out, so the spread isn't the whole error. These are single steps on an ideal face, and not rates of growth."}, "known_errors": ["This method's transition states missed our check against measurements: r²SCAN+rVV10 put 18 of 19, mostly of small molecules on silicon and metals, lower against the gas than experiments do, and was off by 0.38 eV on average (76% of their mean size, or 3.7 decades in a rate at 250 °C), and rev-vdW-DF2 by 0.30 eV (59%). A second check judged r²SCAN+rVV10's mean errors by pass marks that we fixed beforehand. Its measurements are mostly of small molecules, and its desorptions mostly of weakly bound ones, near 200 K. The 55 free-energy barriers to desorption from metals were 22% off, mostly too high, which passes, but is no better than guessing one value for all (rev-vdW-DF2 was 30% off, mostly too low, and misses). Without Au and Ag r²SCAN+rVV10's error is 32%, which would miss. The 31 on bare oxides and graphite were 18% off, which passes (rev-vdW-DF2 was 29% off, and misses). The 20 prefactors of desorption were 1.5 decades off, mostly too high, which only just passes, but is no better than guessing one value for all. The 16 free-energy barriers to a first reaction on metals were 26% off, mostly too low, which misses (rev-vdW-DF2 was 26% off, mostly too low, and misses). The 14 free-energy barriers to a layer's decomposition on metals were 51% off, mostly too high, which misses, and is no better than guessing one value for all (rev-vdW-DF2 was 50% off, and misses). The worst was four times too high, in a perfect layer that left its fragments no free site, and 3 more layers gave no value. The 10 chances that a precursor reacts at a collision were 4.2 decades off, too high in 8, which misses, and is no better than guessing one value for all (rev-vdW-DF2 was 4.0 decades off, too high in 8, and misses). About half of those references are our estimates from the dose that saturates a face, whereas the calculation is for its best site. The 12 chances that H₂ or CH₄ reacts at a collision with a metal were 1.6 decades off, too high in 12, which passes (rev-vdW-DF2 was 1.0 decades off, too high in 10, and passes). The 43 full layers' densities were 27% off, which misses. On metals the outcome was right for 42 of 43 molecules that react on heating, and 18 of 27 that leave whole, which misses. Another 5 of its slowest cases hadn't ended. No rate was checked for a precursor of Mo, Ru or Hf, on a native oxide, or for any precursor on a layer.", "The layer is one packing in a small periodic cell, on an ideal slab, and a missing molecule repeats in every cell. A real layer has a range of gaps, and boundaries and dirt, and can spread aside to make room. A co-reactant can also change it, as by hydrolysing a silane's remaining ligands. So these numbers don't say whether a real film grows. No barrier in a layer has been checked against a measurement.", "Forty cases on layers were searched again, from another seed and with twice the effort. In r²SCAN+rVV10, 76 bound states moved by 0.06 eV on average (5% of the binding), and three were lower by 0.2 to 0.9 eV. 126 reactions' tops moved by 0.15 eV (13% of their mean distance from the gas's level): 12 were lower by 0.2 to 1.3 eV, and 14 higher by 0.2 to 1.0. So the fastest rate at 250 °C moved over a hundredfold on 17 of 75 faces. Both searches share their potentials and their rules for sites, and can miss the same path.", "Outside the rates, energies are electronic ones, extrapolated to no smearing, with no zero-point, thermal or entropy terms and no spin–orbit coupling. They hold for this slab and coverage, and the slab's size wasn't varied for this case.", "These are calculated steps on ideal slabs, and no forecast of whether or where a film grows, even where the methods agree. A rule that we built on such steps called 22 of 50 published cases of selective deposition rightly (44%), where always saying “no selectivity” gets 25.", "The Si₃N₄ slab isn't in its lowest form. The values here count from the slab as it was prepared, unless they say otherwise."], "doubts": ["This is one patch of 1.2 nm² of one glass, whose sites differ from each other and from other patches'. Its top has tetrahedra that share an edge, which may be unusually reactive."], "on_the_full_layer": {"doubts": ["Some of these results are doubtful; see the notes after them."], "the_layer_alone": {"room_above_the_roomiest_site_Å": 3.4, "gap_eV": {"r²SCAN+rVV10": 4.05, "HSE06-D3(BJ)": 4.98}, "band_edges_from_the_vacuum_eV": {"r²SCAN+rVV10": {"highest_filled": -6.67, "lowest_empty": -2.62}, "HSE06-D3(BJ)": {"highest_filled": -7.32, "lowest_empty": -2.34}}, "dipole_e_Å": -0.9}, "binding": {"value": {"quantity": "adsorption energy of the whole precursor, which is negative where it binds", "eV": {"r²SCAN+rVV10": -0.68, "HSE06-D3(BJ)": -0.64, "optB88-vdW": -0.68, "rev-vdW-DF2": -0.48}, "agreement": "The slab's 4 methods with dispersion agree on the sign, and span 0.20 eV, or 29% of r²SCAN+rVV10's value."}, "held_by": "no bond or hydrogen bond, going by distances", "shortest_distances_Å": {"its O to the face's Si": 2.8}, "height_of_its_Ru_above_the_undisturbed_layer's_highest_heavy_atom_Å": -0.6, "bader_charge_of_the_bound_molecule_e": -0.09}, "reactions": [{"sort": "a reaction in which the face's Si–N bond parts", "equation": "RuO₄ → RuO₄*, with new covalent bonds"}, {"sort": "an attack at a C–H bond of the inhibitor's, whose carbon is bonded to N", "equation": "[C₂HN₃]H* + RuO₄ → [C₂HN₃]ORuO₂(OH)*", "outcome": "DFT converged a saddle, which in the learned potential leads from the whole precursor to the products. On the way in between the inhibitors, the potential found no hump that lay above both its own top of the reaction and a level 1.1 eV under the gas.", "values": [{"quantity": "energy of the saddle, from the layer and the gas apart", "eV": {"r²SCAN+rVV10": 0.62, "HSE06-D3(BJ)": 0.61, "optB88-vdW": 0.58, "rev-vdW-DF2": 0.68}, "agreement": "The slab's 4 methods with dispersion agree on the sign, and span 0.10 eV, or 16% of r²SCAN+rVV10's value."}, {"quantity": "barrier, from the bound precursor to the saddle", "eV": {"r²SCAN+rVV10": 1.3, "HSE06-D3(BJ)": 1.25, "optB88-vdW": 1.26, "rev-vdW-DF2": 1.16}, "agreement": "The slab's 4 methods with dispersion span 0.14 eV, or 11% of r²SCAN+rVV10's value."}, {"quantity": "reaction energy with all the products on the surface, from the layer and the gas apart", "eV": {"r²SCAN+rVV10": -1.64, "HSE06-D3(BJ)": -2.45, "optB88-vdW": -1.41, "rev-vdW-DF2": -1.3}, "agreement": "The slab's 4 methods with dispersion agree on the sign, and span 1.15 eV, or 70% of r²SCAN+rVV10's value."}], "states": [{"state": "the reaction's top", "energy_eV": 0.62, "lengths_Å": {"H99–O123": 1.5, "C94–O124": 1.77, "C94–H99": 1.17}, "height_of_its_Ru_above_the_undisturbed_layer's_highest_heavy_atom_Å": 0.5, "bonded_neighbours_Å": {"C94": "H99 1.17, N98 1.35, N95 1.37, O124 1.77", "H99": "C94 1.17", "O123": "Ru122 1.74", "O124": "C94 1.77, Ru122 1.77"}, "bader_charges_e": {"C94": 1.0, "H99": 0.27, "O123": -0.67, "O124": -0.69}, "gap_eV": {"r²SCAN+rVV10": 1.34, "HSE06-D3(BJ)": 2.36}, "dipole_e_Å": -1.13}, {"state": "the products on the surface", "energy_eV": -1.64, "lengths_Å": {"H99–O123": 0.99, "C94–O124": 1.33, "C94–H99": 2.37}, "height_of_its_Ru_above_the_undisturbed_layer's_highest_heavy_atom_Å": 0.7, "bonded_neighbours_Å": {"C94": "N98 1.32, N95 1.36, O124 1.33", "H99": "O123 0.99", "O123": "H99 0.99, Ru122 1.87", "O124": "C94 1.33, Ru122 1.93"}, "bader_charges_e": {"C94": 1.67, "H99": 0.61, "O123": -0.97, "O124": -1.07}, "gap_eV": {"r²SCAN+rVV10": 1.35, "HSE06-D3(BJ)": 2.29}, "dipole_e_Å": -1.06}], "positions_Å": {"the reaction's top": "C94 0.82 5.65 15.84; N95 2.06 6.22 15.71; N98 0.44 4.95 14.75; H99 0.48 5.23 16.88; Ru122 -1.54 6.55 17.44; O123 -0.57 5.20 17.95; O124 -0.45 6.86 16.08; O125 -3.03 6.00 16.87; O126 -1.51 7.77 18.59"}}], "not_searched": ["The clean face's reaction N–H* + RuO₄ → N–RuO₃(OH)* wasn't searched here."], "rates": {"celsius": [150, 250, 350], "gas_pressure_Pa": 10, "log10_collisions_with_a_site_per_second": [4.3, 4.3, 4.2], "the_whole_molecule": {"vibrations": "estimated", "entropy_of_adsorption_J_per_mol_K_at_250_C_and_1_bar": -141, "desorption": {"log10_prefactor_per_second_at_250_C": 15.4, "arrhenius_activation_energy_eV_at_250_C": {"r²SCAN+rVV10": 0.57, "rev-vdW-DF2": 0.37, "optB88-vdW": 0.57, "HSE06-D3(BJ)": 0.52}, "log10_rate_constant_per_second": {"r²SCAN+rVV10": [8.6, 9.9, 10.8], "rev-vdW-DF2": [11.0, 11.8, 12.4], "optB88-vdW": [8.6, 9.9, 10.8], "HSE06-D3(BJ)": [9.1, 10.4, 11.1], "spread": [2.4, 1.9, 1.6]}}, "log10_share_of_sites_taken_if_it_did_not_react": {"r²SCAN+rVV10": [-4.3, -5.7, -6.6], "rev-vdW-DF2": [-6.7, -7.6, -8.2], "optB88-vdW": [-4.3, -5.7, -6.6], "HSE06-D3(BJ)": [-4.8, -6.1, -6.9], "spread": [2.4, 1.9, 1.6]}}, "reactions": [{"equation": "RuO₄ → RuO₄*, with new covalent bonds"}, {"equation": "[C₂HN₃]H* + RuO₄ → [C₂HN₃]ORuO₂(OH)*, where the inhibitor's group is in square brackets", "vibrations": "calculated and estimated", "over_its_transition_state_from_the_bound_molecule": {"log10_prefactor_per_second_at_250_C": 11.7, "arrhenius_activation_energy_eV_at_250_C": {"r²SCAN+rVV10": 1.22, "rev-vdW-DF2": 1.08, "optB88-vdW": 1.18, "HSE06-D3(BJ)": 1.17}, "log10_rate_constant_per_second": {"r²SCAN+rVV10": [-2.8, 0.0, 1.8], "rev-vdW-DF2": [-1.2, 1.3, 3.0], "optB88-vdW": [-2.3, 0.4, 2.2], "HSE06-D3(BJ)": [-2.2, 0.4, 2.2], "spread": [1.6, 1.3, 1.2]}}, "log10_reverse_rate_constant_per_second": {"r²SCAN+rVV10": [-14.3, -9.0, -5.5], "rev-vdW-DF2": [-10.8, -6.2, -3.1], "optB88-vdW": [-11.0, -6.4, -3.2], "HSE06-D3(BJ)": [-23.8, -16.7, -11.9], "spread": [13.0, 10.5, 8.8]}, "log10_chance_that_a_colliding_molecule_reacts_before_it_leaves": {"r²SCAN+rVV10": [-11.4, -10.0, -8.9], "rev-vdW-DF2": [-12.1, -10.5, -9.4], "optB88-vdW": [-10.9, -9.6, -8.6], "HSE06-D3(BJ)": [-11.4, -9.9, -8.9], "spread": [1.2, 0.9, 0.8]}, "log10_rate_per_site_per_second_if_it_were_the_only_reaction": {"r²SCAN+rVV10": [-7.1, -5.7, -4.7], "rev-vdW-DF2": [-7.8, -6.3, -5.2], "optB88-vdW": [-6.6, -5.3, -4.4], "HSE06-D3(BJ)": [-7.1, -5.7, -4.7], "spread": [1.2, 1.0, 0.8]}}]}, "notes_on_the_results": {"doubts": ["D3's coefficients for Ru switch near these structures, by a step of about 0.12 eV for each such atom, so HSE06-D3(BJ)'s values are less sure."]}}, "on_the_layer_with_one_molecule_missing": {"doubts": ["Some of these results are doubtful; see the notes after them."], "the_layer_alone": {"room_above_the_roomiest_site_Å": 4.1, "gap_eV": {"r²SCAN+rVV10": 4.14, "HSE06-D3(BJ)": 5.1}, "band_edges_from_the_vacuum_eV": {"r²SCAN+rVV10": {"highest_filled": -6.37, "lowest_empty": -2.22}, "HSE06-D3(BJ)": {"highest_filled": -7.01, "lowest_empty": -1.91}}, "dipole_e_Å": -0.7}, "binding": {"value": {"quantity": "adsorption energy of the whole precursor, which is negative where it binds", "eV": {"r²SCAN+rVV10": -0.63, "HSE06-D3(BJ)": -0.62, "optB88-vdW": -0.71, "rev-vdW-DF2": -0.52}, "agreement": "The slab's 4 methods with dispersion agree on the sign, and span 0.19 eV, or 30% of r²SCAN+rVV10's value."}, "held_by": "hydrogen bonding of its O to the face's H", "shortest_distances_Å": {"its O to the face's H": 2.11}, "height_of_its_Ru_above_the_undisturbed_layer's_highest_heavy_atom_Å": -0.7, "bader_charge_of_the_bound_molecule_e": -0.15}, "reactions": [{"sort": "a reaction in which the face's Si–N bond parts", "equation": "RuO₄ → RuO₄*, with new covalent bonds"}, {"sort": "an attack at a C–H bond of the inhibitor's, whose carbon is bonded to N", "equation": "[C₂HN₃]H* + RuO₄ → [C₂HN₃]ORuO₂(OH)*", "outcome": "DFT converged a saddle, which in the learned potential leads from the whole precursor to the products. On the way in between the inhibitors, the potential found no hump that lay above both its own top of the reaction and a level 1.1 eV under the gas.", "values": [{"quantity": "energy of the saddle, from the layer and the gas apart", "eV": {"r²SCAN+rVV10": 0.52, "HSE06-D3(BJ)": 0.47, "optB88-vdW": 0.5, "rev-vdW-DF2": 0.61}, "agreement": "The slab's 4 methods with dispersion agree on the sign, and span 0.14 eV, or 27% of r²SCAN+rVV10's value."}, {"quantity": "barrier, from the bound precursor to the saddle", "eV": {"r²SCAN+rVV10": 1.15, "HSE06-D3(BJ)": 1.1, "optB88-vdW": 1.2, "rev-vdW-DF2": 1.13}, "agreement": "The slab's 4 methods with dispersion span 0.10 eV, or 9% of r²SCAN+rVV10's value."}, {"quantity": "reaction energy with all the products on the surface, from the layer and the gas apart", "eV": {"r²SCAN+rVV10": -1.54, "HSE06-D3(BJ)": -2.36, "optB88-vdW": -1.3, "rev-vdW-DF2": -1.19}, "agreement": "The slab's 4 methods with dispersion agree on the sign, and span 1.17 eV, or 76% of r²SCAN+rVV10's value."}], "states": [{"state": "the reaction's top", "energy_eV": 0.52, "lengths_Å": {"H109–O119": 1.5, "C104–O120": 1.66, "C104–H109": 1.18}, "height_of_its_Ru_above_the_undisturbed_layer's_highest_heavy_atom_Å": -0.4, "bonded_neighbours_Å": {"C104": "H109 1.18, N108 1.37, N105 1.38, O120 1.66", "H109": "C104 1.18", "O119": "Ru118 1.74", "O120": "C104 1.66, Ru118 1.79"}, "bader_charges_e": {"C104": 0.98, "H109": 0.27, "O119": -0.67, "O120": -0.71}, "gap_eV": {"r²SCAN+rVV10": 0.89, "HSE06-D3(BJ)": 1.95}, "dipole_e_Å": -0.82}, {"state": "the products on the surface", "energy_eV": -1.54, "lengths_Å": {"H109–O119": 0.98, "C104–O120": 1.32, "C104–H109": 2.45}, "height_of_its_Ru_above_the_undisturbed_layer's_highest_heavy_atom_Å": 0.2, "bonded_neighbours_Å": {"C104": "O120 1.32, N108 1.33, N105 1.36", "H109": "O119 0.98", "O119": "H109 0.98, Ru118 1.87", "O120": "C104 1.32, Ru118 1.92"}, "bader_charges_e": {"C104": 1.67, "H109": 0.6, "O119": -0.97, "O120": -1.06}, "gap_eV": {"r²SCAN+rVV10": 0.79, "HSE06-D3(BJ)": 1.7}, "dipole_e_Å": -0.79}], "positions_Å": {"the reaction's top": "C104 5.89 8.16 15.69; N105 5.55 6.83 15.53; N108 6.83 8.57 14.79; H109 6.01 8.65 16.76; Ru118 4.41 10.55 16.50; O119 5.69 9.92 17.50; O120 4.54 9.11 15.45; O121 2.98 10.58 17.39; O122 4.91 11.92 15.67"}}], "not_searched": ["The clean face's reaction N–H* + RuO₄ → N–RuO₃(OH)* wasn't searched here."], "rates": {"celsius": [150, 250, 350], "gas_pressure_Pa": 10, "log10_collisions_with_a_site_per_second": [4.3, 4.3, 4.2], "the_whole_molecule": {"vibrations": "estimated", "entropy_of_adsorption_J_per_mol_K_at_250_C_and_1_bar": -141, "desorption": {"log10_prefactor_per_second_at_250_C": 15.4, "arrhenius_activation_energy_eV_at_250_C": {"r²SCAN+rVV10": 0.52, "rev-vdW-DF2": 0.41, "optB88-vdW": 0.59, "HSE06-D3(BJ)": 0.51}, "log10_rate_constant_per_second": {"r²SCAN+rVV10": [9.2, 10.4, 11.2], "rev-vdW-DF2": [10.6, 11.5, 12.1], "optB88-vdW": [8.3, 9.7, 10.6], "HSE06-D3(BJ)": [9.3, 10.5, 11.3], "spread": [2.3, 1.8, 1.5]}}, "log10_share_of_sites_taken_if_it_did_not_react": {"r²SCAN+rVV10": [-4.9, -6.2, -7.0], "rev-vdW-DF2": [-6.3, -7.2, -7.9], "optB88-vdW": [-4.0, -5.4, -6.4], "HSE06-D3(BJ)": [-5.0, -6.2, -7.1], "spread": [2.3, 1.8, 1.5]}}, "reactions": [{"equation": "RuO₄ → RuO₄*, with new covalent bonds"}, {"equation": "[C₂HN₃]H* + RuO₄ → [C₂HN₃]ORuO₂(OH)*, where the inhibitor's group is in square brackets", "vibrations": "calculated and estimated", "over_its_transition_state_from_the_bound_molecule": {"log10_prefactor_per_second_at_250_C": 11.9, "arrhenius_activation_energy_eV_at_250_C": {"r²SCAN+rVV10": 1.06, "rev-vdW-DF2": 1.04, "optB88-vdW": 1.11, "HSE06-D3(BJ)": 1.0}, "log10_rate_constant_per_second": {"r²SCAN+rVV10": [-0.7, 1.7, 3.3], "rev-vdW-DF2": [-0.4, 1.9, 3.5], "optB88-vdW": [-1.3, 1.2, 2.9], "HSE06-D3(BJ)": [-0.1, 2.2, 3.8], "spread": [1.2, 1.0, 0.9]}}, "log10_reverse_rate_constant_per_second": {"r²SCAN+rVV10": [-11.9, -7.1, -3.9], "rev-vdW-DF2": [-8.8, -4.6, -1.8], "optB88-vdW": [-8.8, -4.6, -1.7], "HSE06-D3(BJ)": [-21.1, -14.5, -10.1], "spread": [12.3, 9.9, 8.4]}, "log10_chance_that_a_colliding_molecule_reacts_before_it_leaves": {"r²SCAN+rVV10": [-9.9, -8.7, -7.9], "rev-vdW-DF2": [-11.0, -9.6, -8.6], "optB88-vdW": [-9.6, -8.5, -7.7], "HSE06-D3(BJ)": [-9.4, -8.3, -7.5], "spread": [1.6, 1.3, 1.1]}, "log10_rate_per_site_per_second_if_it_were_the_only_reaction": {"r²SCAN+rVV10": [-5.6, -4.5, -3.7], "rev-vdW-DF2": [-6.7, -5.3, -4.4], "optB88-vdW": [-5.3, -4.2, -3.5], "HSE06-D3(BJ)": [-5.1, -4.0, -3.3], "spread": [1.6, 1.3, 1.1]}}]}, "notes_on_the_results": {"doubts": ["D3's coefficients for Ru switch near these structures, by a step of about 0.10 eV for each such atom, so HSE06-D3(BJ)'s values are less sure."]}}, "run_times": ["annealing of the layer with the learned potential PET-MAD and D3(BJ), 2 runs (117 to 121 atoms): 341 to 398 s each on 16 vCPUs (AMD EPYC).", "search for the precursor's poses on the layer with the learned potential PET-MAD and D3(BJ), 2 runs (122 to 126 atoms): 583 s each on 16 vCPUs (Intel Xeon).", "search for the precursor's reaction in the layer with the learned potential PET-MAD and D3(BJ), 4 runs (122 to 126 atoms): 1,897 to 2,123 s each on 16 vCPUs (AMD EPYC, Intel Xeon).", "r²SCAN+rVV10 relaxation of a molecule in the DFT code, with the learned potential PET-MAD choosing the steps (5 atoms): 27 s on 8 vCPUs (AMD EPYC).", "r²SCAN+rVV10 single point of a molecule in the DFT code, with a search for lower electronic states (5 atoms): 35 s on 8 vCPUs (AMD EPYC).", "r²SCAN+rVV10 relaxation, with the learned potential PET-MAD choosing the steps, 11 runs (117 to 126 atoms): 20 to 167 s each on 16 vCPUs (AMD EPYC, Intel Xeon).", "anneals by molecular dynamics, and relaxations with a learned potential, and not DFT, 4 runs (122 to 126 atoms): 130 to 163 s each on one shared H100.", "r²SCAN+rVV10 single point, with a search for lower electronic states, 11 runs (117 to 126 atoms): 72 to 357 s each on 16 vCPUs (AMD EPYC, Intel Xeon).", "r²SCAN+rVV10 held relaxation, with the learned potential PET-MAD choosing the steps, 2 runs (122 to 126 atoms): 77 to 86 s each on 16 vCPUs (AMD EPYC).", "r²SCAN+rVV10 search for a saddle in the DFT code, with the learned potential PET-MAD choosing the steps, 2 runs (122 to 126 atoms): 131 to 141 s each on 16 vCPUs (AMD EPYC, Intel Xeon).", "rev-vdW-DF2 single point, with a search for lower electronic states, 3 runs (117 to 121 atoms): 39 to 443 s each on 16 vCPUs (AMD EPYC, Intel Xeon).", "optB88-vdW single point, with a search for lower electronic states, 3 runs (117 to 121 atoms): 30 to 77 s each on 16 vCPUs (AMD EPYC, Intel Xeon).", "HSE06-D3(BJ) single point, with a search for lower electronic states, 3 runs (117 to 121 atoms): 164 to 319 s each on 16 vCPUs (AMD EPYC, Intel Xeon).", "rev-vdW-DF2 single point of a molecule in the DFT code, with a search for lower electronic states (5 atoms): 14 s on 8 vCPUs (AMD EPYC).", "optB88-vdW single point of a molecule in the DFT code, with a search for lower electronic states (5 atoms): 13 s on 8 vCPUs (AMD EPYC).", "HSE06-D3(BJ) single point of a molecule in the DFT code, with a search for lower electronic states (5 atoms): 16 s on 8 vCPUs (AMD EPYC).", "rev-vdW-DF2 single points on 4 structures in the DFT code, with a search for lower electronic states, 2 runs (122 to 126 atoms): 166 to 710 s each on 16 vCPUs (AMD EPYC, Intel Xeon).", "optB88-vdW single points on 4 structures in the DFT code, with a search for lower electronic states, 2 runs (122 to 126 atoms): 215 to 273 s each on 16 vCPUs (AMD EPYC).", "HSE06-D3(BJ) single points on 4 structures in the DFT code, with a search for lower electronic states, 2 runs (122 to 126 atoms): 2,240 to 2,856 s each on 16 vCPUs (Intel Xeon).", "r²SCAN+rVV10 force constants by finite differences in the DFT code, 4 runs (117 to 126 atoms): 90 to 747 s each on 16 vCPUs (AMD EPYC, Intel Xeon).", "r²SCAN+rVV10 force constants by finite differences in the DFT code (5 atoms): 96 s on 8 vCPUs (AMD EPYC)."]}